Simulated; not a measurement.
{"formula": "Pd8Ge", "space_group": "I4/mmm", "property": "Bader charges", "method": {"name": "r²SCAN, with Bader's analysis of the density", "program": "our DFT code", "known_error": "In our tests on over 100 crystals, our DFT code's and VASP's mean charges of an element differed by 0.01 e in the median, and by about 0.3 e at most, in perchlorates, where our DFT code's match a calculation with all the electrons."}, "notes": ["A Bader charge is not an oxidation state: in a salt it's usually smaller, and in an alloy it also counts how the atoms share the space.", "Our own script averages the atoms' charges, and gives any maximum of the density on a bond between two like atoms of a non-metal or metalloid to those atoms.", "Electrons between the atoms, as in an electride, count as an atom's unless the density has a maximum there."], "structure": {"cell": {"a": 8.233, "c": 3.933}, "sites": [["Pd", "8h", 0.3361, 0.3361, 0], ["Pd", "8i", 0.3305, 0, 0], ["Ge", "2a", 0, 0, 0]], "relaxed_in": "r²SCAN", "starting_structure": "a calculated one from the Alexandria database"}, "values": {"mean_charges_e": {"Pd": -0.07, "Ge": 0.53}, "mean_basin_volumes_Å3": {"Pd": 15.0, "Ge": 13.2}}, "ground_state": {"method": "r²SCAN", "program": "our DFT code", "energy_above_hull_meV_per_atom": 42, "magnetic_order": "none"}, "run_times": {"this_property": ["Our DFT code, r²SCAN single point with Bader charges (9 atoms, 648 k-points): 28 s on 4 vCPUs (AMD EPYC)."]}}